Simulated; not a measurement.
{"step": "Co(tmeda)Cl2* → Co(CH3N(CH3)CH2CHN(CH3)CH3)Cl2* + H*", "abbreviations": {"tmeda": "tetramethylethylenediamine, C6H16N2"}, "face": "CoAl(110)", "about": "Part of a network of reactions for the thermal atomic layer deposition of CoAl on itself. The slab was cut from the crystal at rev-vdW-DF2's lattice (a = 2.839 Å), and is 6.2 Å thick, with its lowest 50% of atoms held and Al and Co outermost. It's the face that NiAl and RhAl have lowest in rev-vdW-DF2, and its surface energy is 5% above that of CoAl's own lowest, (210), at the middle of the film's range of chemical potentials. In rev-vdW-DF2's tests of this slab with Cl, CO and an adatom, a finer k-mesh than the energies' moved an energy of adsorption by up to 0.02 eV (0.8%), a wider cell (where the site was the same) by 0.006 eV (0.3%), and more held layers by 0.04 eV (1.9%), where the percentages are of those energies' mean size. The clean slab has no moment in rev-vdW-DF2, but r²SCAN+rVV10 has a magnetic state that is 41 meV an atom lower, which isn't used.", "method": "Plane-wave PAW DFT in our DFT code. rev-vdW-DF2 made the structures and vibrations, from starts that learned potentials proposed, and r²SCAN+rVV10, optB88-vdW and RPBE are single points on those structures. optB88-vdW is close kin to rev-vdW-DF2, so their agreement shows little, and RPBE has no dispersion, so it binds large fragments too weakly. A star marks what is adsorbed. Each fragment is alone in its cell on a clean face, where a film that grows is crowded and rough. Energies are electronic, with no zero-point energy unless they say so. The slab is Al56Co56, with its lowest 56 atoms held, in a cell of 1.60 nm² by 25 Å, with a dipole correction. Its k-mesh is 2×2 shifted for structures and 2×2 shifted for energies, which are extrapolated from a Gaussian smearing of 0.2 eV. Each energy had a search for lower electronic states. rev-vdW-DF2's also tested for a magnet, and the other methods have spin only where it found one. Wavenumbers are with the slab held still, so by the reduced mass the stretch of a bond to one of its atoms is too low, by up to about half where that atom is much the lighter. Reactants and products are each at their lowest found, and apart, from runs that aren't among those timed here. For a metal complex that any cycle doses, a whole silane, H2, O2, O3 and N2O, that is only among the forms in which it lands from the gas. Free molecules and solids were relaxed in rev-vdW-DF2 too, in cells and meshes of their own, and each method has one cutoff for them and the slab. Atoms count as bonded within 1.22 times the sum of their covalent radii plus 0.1 Å, and hollows of different stacking aren't told apart.", "search": "The learned potential PET-MAD began 18 scans and 40 guesses with the bonds half made, and refined the lowest, which it also tried at 24 other places. Another learned potential climbed from 32 copies of the lowest tops. DFT tried 3 of the lowest paths, and a lower one may exist. Moves between sites and conformers are taken to be faster than the step. One calculator jumped between all these structures, which is the likely cause of any warning on its trajectory's energy.", "known_errors": ["Against 15 barriers of small molecules on Ru, Rh, Ir and NiAl, derived from measurements (three are those of functionals that match molecular beams, one of them RPBE), the mean absolute error was 0.41 eV (46% of the mean size) in rev-vdW-DF2, 0.50 (55%) in r²SCAN+rVV10, 0.35 (39%) in optB88-vdW and 0.16 (18%) in RPBE. On average rev-vdW-DF2 put the 7 from the gas 0.56 eV (77%) too low, the 5 splittings on the surface 0.29 eV (31%) too low and the 3 recombinations 0.28 eV (22%) too high. In rev-vdW-DF2, 29 differences between them of over 0.2 eV (0.87 on average) were 58% off, and 86% had the right sign. So rev-vdW-DF2 missed our pass mark (0.2 eV and 25%, with differences under 50% off and 85% right in sign). RPBE met it. Trends between faces are barely tested. No measured case had a halogen, a precursor or a large ligand, or was on Mo or a silicide.", "In all 26 whole reactions that were checked against tabulated enthalpies (of metal halides, carbonyls and RuO₄), all four methods put the way from the gaseous precursor to the film too far uphill, by a mean 1.6 to 1.9 eV a molecule (47% to 57% of the mean size). Their spread doesn't show this error, and how it's shared among the steps is unknown.", "A random 162 steps were searched again on PET-MAD alone, about three times as hard and from another seed. In rev-vdW-DF2 its top was over 0.1 eV lower (about 14% of a typical barrier) in 24, and that much higher in 11. Only 10 of the lower ones were converged saddles that lead to the products, and those were at most 0.5 eV lower.", "As a test of the program alone, VASP made r²SCAN+rVV10 single points on the same structures for 1099 steps of smaller fragments without spin. Its barriers differed from our DFT code's by a mean 0.004 eV (0.6% of their mean size), and by at most 0.03."], "outcome": "The top is a saddle that was converged on DFT's forces, with a negative curvature along its mode. DFT relaxations from its two sides gave the structures before and after it. Those could stop at 0.05 eV/Å, so either may be a shelf and no true minimum.", "top_above_the_reactants_eV": {"rev-vdW-DF2": 1.64, "optB88-vdW": 1.83, "RPBE": 2.38}, "top_above_the_free_molecule_eV": {"rev-vdW-DF2": -0.41, "optB88-vdW": -0.21, "RPBE": 2.21, "range": "2.62 eV, 278% of their mean size (0.20 eV without RPBE)", "signs": "differ, but only by RPBE's"}, "reaction_energy_eV": {"rev-vdW-DF2": -0.69, "optB88-vdW": -0.56, "RPBE": -0.23, "signs": "agree"}, "rates": {"about": "By transition-state theory, at kT/h over the highest in free energy of the top and the two sides, with no tunnelling, diffusion or count of equivalent paths. Where two fragments meet, a constant is per site, and is to be multiplied by both coverages. The adsorbate's atoms vibrate harmonically on a rigid slab, with imaginary modes and those under 50 cm⁻¹ raised to that, which understates the entropy of what is loosely bound.", "°C": [200, 300, 400], "forward": {"rev-vdW-DF2_zero_point_change_to_the_top_eV": -0.17, "rev-vdW-DF2_prefactor_over_the_top_at_300_°C_per_s": "2.3e+11", "log10_rate_constant_per_s": {"rev-vdW-DF2": [-4.3, -1.6, 0.4], "r²SCAN+rVV10": [-1.8, 0.5, 2.2], "optB88-vdW": [-6.3, -3.2, -1.0], "RPBE": [-12.2, -8.0, -5.1], "range": [10.4, 8.5, 7.3], "range_without_RPBE": [4.5, 3.7, 3.2]}}, "backward": {"rev-vdW-DF2_zero_point_change_to_the_top_eV": 0.0, "rev-vdW-DF2_prefactor_over_the_top_at_300_°C_per_s": "8.8e+11", "log10_rate_constant_per_s": {"rev-vdW-DF2": [-12.9, -8.6, -5.5], "r²SCAN+rVV10": [-11.4, -7.4, -4.5], "optB88-vdW": [-13.5, -9.0, -5.9], "RPBE": [-15.9, -11.0, -7.6], "range_without_RPBE": [2.1, 1.6]}}, "from_the_gas": {"about": "Of an ideal gas that is trapped at every collision, and then either leaves or takes this step, on 15 sites a nm².", "collisions_per_site_and_s_at_10_Pa": [5100.0, 4700.0, 4300.0], "log10_chance_per_collision": {"rev-vdW-DF2": [-2.1, -3.0, -3.6], "optB88-vdW": [-4.2, -4.7, -5.1], "RPBE": [-30.0, -26.0, -23.2], "range": [27.9, 23.0, 19.6], "range_without_RPBE": [2.1, 1.7, 1.5]}}}, "in_rev-vdW-DF2": {"apart": {"Co(tmeda)Cl2*": "Co to 1 Al and 1 Co; Cl to 2 Al and 1 Co; Cl to 1 Co", "Co(CH3N(CH3)CH2CHN(CH3)CH3)Cl2*": "Co to 2 Al and 1 Co; N to 1 Co; C to 1 Co; Cl to 1 Al and 1 Co; Cl to 1 Co", "H*": "H to 2 Co"}, "along_the_path": {"before": {"eV_against_the_top_on_the_structures_mesh": -1.56, "parting_C11–H12_Å": 1.1, "bonded": "Co to 1 Al; Cl to 1 Co (×2)"}, "top": {"eV_against_the_top_on_the_structures_mesh": 0.0, "parting_C11–H12_Å": 1.56, "bonded": "Co to 1 Al; H to 1 Co (×2); C to 1 Co; Cl to 1 Co (×2)"}, "after": {"parting_C11–H12_Å": 2.48, "bonded": "Co to 1 Al; H to 1 Co; C to 1 Co; H to 1 Al and 2 Co; Cl to 1 Co (×2)"}}, "at_the_top": {"bonds_to_the_slab_Å": {"Co1–Al(s)": [2.64], "H9–Co(s)": [1.67], "C11–Co(s)": [2.34], "H12–Co(s)": [1.51], "Cl26–Co(s)": [2.34], "Cl27–Co(s)": [2.32]}, "own_bonds_Å": {"Co1–N6": 2.05, "C2–N6": 1.51, "N6–C7": 1.48, "C7–H9": 1.15, "N6–C11": 1.5, "C11–C14": 1.54, "Co1–N17": 2.05, "C14–N17": 1.52, "N17–C18": 1.49, "N17–C22": 1.5, "Co1–Cl26": 2.23, "Co1–Cl27": 2.19}, "bader_charge_e": -0.8, "bader_charges_e": {"Co1": 0.54, "C2": 0.27, "N6": -0.9, "C7": 0.24, "C11": 0.13, "C14": 0.27, "N17": -0.91, "C18": 0.27, "C22": 0.28, "Cl26": -0.56, "Cl27": -0.57}, "work_function_eV": {"clean": 5.01, "with_it": 3.52}, "d_band_centre_of_the_bonded_atoms_when_clean_eV": -0.72, "moment_of_the_cell_μB": 0.75, "largest_move_of_a_slab_atom_Å": 0.23, "wavenumbers_cm-1": "972i 46 57 75 91 112 127 154 167 176 186 193 200 210 227 232 256 259 271 293 308 325 363 384 409 451 462 501 513 544 561 626 765 807 821 909 937 944 977 993 1015 1038 1063 1087 1117 1147 1160 1172 1194 1238 1251 1289 1324 1377 1380 1403 1409 1415 1424 1436 1439 1448 1472 1488 1553 1981 2386 2907 2911 2913 2935 2938 2970 2973 2987 3017 3026 3031 3052 3071 3125", "structure_Å": "Co1 0.00 0.00 2.44; C2 -1.91 1.43 4.34; H3 -2.18 0.44 4.74; H4 -1.11 1.85 4.94; H5 -2.78 2.10 4.42; N6 -1.54 1.28 2.89; C7 -2.87 0.99 2.30; H8 -3.48 1.89 2.23; H9 -2.72 0.35 1.35; H10 -3.39 0.25 2.93; C11 -0.90 2.54 2.38; H12 0.11 2.62 1.19; H13 -1.57 3.40 2.51; C14 0.36 2.74 3.25; H15 0.11 3.13 4.25; H16 1.01 3.49 2.77; N17 1.12 1.44 3.38; C18 2.56 1.70 3.08; H19 2.98 2.38 3.84; H20 3.12 0.76 3.06; H21 2.65 2.18 2.09; C22 1.15 0.88 4.77; H23 1.38 1.68 5.50; H24 1.94 0.12 4.81; H25 0.21 0.39 5.04; Cl26 -1.28 -1.79 2.12; Cl27 1.76 -1.27 2.16; Al(s) -0.78 0.12 -0.08; Co(s) -3.13 0.95 -0.15; Co(s) -0.85 2.58 0.03; Co(s) -0.84 -2.40 -0.10; Co(s) 1.52 -0.71 -0.08"}}, "notes": ["Whatever has over nine atoms other than H is in a wider cell than the rest. Each energy is taken against its own cell's clean slab."], "doubts": ["Some of these results are doubtful; see the notes after them."], "notes_on_the_results": {"doubts": ["Co(tmeda)Cl2* has a moment, but r²SCAN+rVV10 would make the whole slab a magnet. So that method ran without spin, and its energy includes rev-vdW-DF2's change with spin, of -0.65 eV.", "Co(tmeda)Cl2* has a moment in RPBE that differs from rev-vdW-DF2's by over 2 μB, so that energy may include the slab's own magnetism.", "Co(CH3N(CH3)CH2CHN(CH3)CH3)Cl2* has a moment, but r²SCAN+rVV10 would make the whole slab a magnet. So that method ran without spin, and its energy includes rev-vdW-DF2's change with spin, of -0.55 eV.", "The top has a moment, but r²SCAN+rVV10 would make the whole slab a magnet. So that method ran without spin, and its energy includes rev-vdW-DF2's change with spin, of -0.01 eV."]}, "run_times": ["a search for a fragment's poses with the learned potential PET-MAD (139 atoms): 1,098 s on 16 vCPUs (AMD EPYC).", "a search for a step's saddles with the learned potential PET-MAD (139 atoms): 1,163 s on 16 vCPUs (AMD EPYC).", "rev-vdW-DF2 search for a saddle and its ends in our DFT code, with the learned potential PET-MAD choosing the steps, 2 runs (139 atoms): 880 to 3,889 s each on 16 vCPUs (AMD EPYC).", "rev-vdW-DF2 relaxation of a slab in our DFT code (112 atoms): 90 s on 16 vCPUs (AMD EPYC).", "rev-vdW-DF2 single point on a slab in our DFT code, with a search for lower electronic states, 4 runs (112 to 139 atoms): 39 to 1,144 s each on 16 vCPUs (AMD EPYC).", "r²SCAN+rVV10 single point on a slab in our DFT code, with a search for lower electronic states, 2 runs (112 to 139 atoms): 229 to 477 s each on 16 vCPUs (AMD EPYC, Intel Xeon).", "optB88-vdW single point on a slab in our DFT code, with a search for lower electronic states, 2 runs (112 to 139 atoms): 59 to 3,297 s each on 16 vCPUs (AMD EPYC, Intel Xeon).", "RPBE single point on a slab in our DFT code, with a search for lower electronic states, 2 runs (112 to 139 atoms): 37 to 1,807 s each on 16 vCPUs (AMD EPYC, Intel Xeon).", "searches for saddles and their ends with a learned potential, and not DFT (139 atoms): 32 s on one shared H100.", "rev-vdW-DF2 force constants of an adsorbate by finite differences in our DFT code, 5 runs (139 atoms): 1,631 to 3,505 s each on 16 vCPUs (AMD EPYC, Intel Xeon)."]}